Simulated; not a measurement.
{"film": "borosilicate glass with four B to 15 Si", "gas": "HCl", "bond": "Si–O", "reaction": "Si–O + HCl → Si–Cl + H–O", "method": "Plane-wave PAW DFT in VASP 6.6.1, at Γ, in fixed periodic cells with one molecule and no spin. The learned potential PET-MAD, with D3(BJ), proposed paths from each bond's roomiest sides, chose the bonds that DFT repeats, and chose the optimiser's steps. r²SCAN+rVV10 converged every minimum and saddle on its own forces at 400 eV, and relaxed down both sides of each saddle. Vibrations, and the energies that an outcome or a doubt quotes, are also at those settings. The other energies are single points at those structures, at 600 eV and with harder PAW datasets for most non-metals, in r²SCAN+rVV10, r²SCAN, rev-vdW-DF2 and PBE0-D3(BJ), of which the last three may prefer other structures. The top and the products were also tried as a triplet and with opposed spins, in r²SCAN+rVV10.", "cells": "The film is modelled by 5 periodic cells, with no surface, which were chosen from 12 for a low energy and a wide gap. Each was built from chosen groups, with no dangling bond, by Wooten, Winer and Weaire's bond switching on our own rough springs, at a chosen 2.12 g/cm³, so its chemistry is assumed, and a deposited film has more defects. The learned potential PET-MAD-S 1.6 then relaxed each, with or without a brief anneal, and kept whichever of 40 or more local disturbances lowered it, and r²SCAN+rVV10 relaxed it to zero stress. This record uses 3 of them, with their atoms relaxed again in VASP.", "atoms_in_a_cell": {"Si": 30, "B": 8, "O": 72}, "check_against_measurements": "These reactions missed our check against the literature, which is thin, and covers only H₂O and H₂ at Si–O, Ge–O, Si–Si and Si–N. With zero-point energies, r²SCAN+rVV10's lowest energies of reaction were 0.5 to 1.6 eV under four measured enthalpies, in silica, a sodium silicate and amorphous silicon, with one sign right. That mean error of 1.1 eV, or 530% of their size, misses both our first mark of 35% and the looser 0.3 eV that replaced it. Looking afterwards, we found each measured value between our lowest and typical ones, so these quickly made cells' most strained bonds are probably weaker than those that such measurements see. Only two of three measured orders were right, as H₂ came out harder to free from silicon than from its nitride. Two barriers met their mark of 25% on average, which says little: H₂'s release from silicon was 36% too high, and SiO₂'s typical barrier for H₂O matched a value that a model only extrapolates from the growth of cracks.", "known_errors": "In 14 such reactions of small molecules, all four functionals put the top too low against CCSD(T), by 0.16 to 0.23 eV on average (12 to 18%). So their agreement doesn't bound the error, and a rate may be 10³ to 10⁴ times too high at 25 °C, though tunnelling would raise the true one. Their energies of reaction were 0.03 to 0.05 eV off (4 to 8%). At 26 bonds in films, none of them a sulphide or selenide, our second DFT code agreed in r²SCAN+rVV10 to about 0.01 eV (1 to 2%). So did a 2×2×2 mesh, but for In₂O₃ and silicon's Si–Si, where it was 0.05 to 0.08 eV higher (3 to 13%). The search can miss the molecule's lowest pose near a bond, which leaves a barrier too low. The rest is by the learned potential. In a cell twice as wide, tops moved by 0.05 eV on average (3%) and products by 0.08 eV (13%), mostly down. The choice of random bonds leaves a typical value unsure by about 0.2 eV (11% of a top, and 27% of an energy of reaction), and a lowest value depends on these cells' few most strained bonds. In eight cases of silicon's compounds with no metal, a search with twice the effort moved no lowest or median top or energy of reaction by over 0.07 eV (7% of their mean size).", "definitions": "The molecule H–Y splits across one of the film's bonds M–X, to give M–Y and X–H. Here M is Si, X is O, and Y is the molecule's Cl. Energies over the free gas include the strain of making room in a cell of fixed volume, which a surface would spare, and which can outweigh the bonds' own energies in a dense film or for a large molecule. The molecule reacts alone, inside the film. A second molecule, a surface, a charge or a radical can lower the barrier greatly. Other reactions, as where H goes to an atom that isn't bonded to M, weren't searched, and may be easier or end lower. These products too may lie lower once they have moved further apart. The top is the path's highest saddle, and the barrier counts from the lowest minimum found before it, which is usually the intact molecule near the bond or bound to M. Its way through the film to that minimum isn't included, and may be the slower step. The potential also proposed other forms of the molecule and of the products near the path's two ends, and the ways between those and the path weren't followed. The energy of reaction is that of the products' lowest form found. Where the film relaxed lower once the gas was taken away, energies count from that. Rates are for one bond, by harmonic transition-state theory, with no tunnelling or back reaction. Only the molecule, M, X and X's own H vibrate, none more softly than 60 cm⁻¹. A prefactor goes with the barrier as given, and so holds the zero-point term. The rate at 1 bar is the rate once there times the chance that a molecule is there, in equilibrium with an ideal gas, and free energies have each gas at 1 bar. The film needn't last at these temperatures.", "search": "The cells have 360 such bonds. The potential searched 24 at random, and 24 more whose tops or products were their cell's lowest in a quicker look at the rest. At the random ones it found a saddle at 23 and products that didn't last at 1. Those counts aren't DFT's.", "summary_eV": {"the lowest top over the free gas": {"r²SCAN+rVV10": 0.75, "r²SCAN": 1.01, "rev-vdW-DF2": 0.7, "PBE0-D3(BJ)": 0.78}, "the barrier at the bond with the lowest top": {"r²SCAN+rVV10": 1.09, "r²SCAN": 1.09, "rev-vdW-DF2": 0.96, "PBE0-D3(BJ)": 1.07}, "the lowest energy of reaction": {"r²SCAN+rVV10": -0.38, "r²SCAN": -0.1, "rev-vdW-DF2": -0.2, "PBE0-D3(BJ)": -0.36}, "a typical top over the free gas": {"r²SCAN+rVV10": 1.51, "r²SCAN": 1.81, "rev-vdW-DF2": 1.49, "PBE0-D3(BJ)": 1.55, "note": "It's over 3 bonds."}, "a typical barrier": {"r²SCAN+rVV10": 1.6, "r²SCAN": 1.64, "rev-vdW-DF2": 1.53, "PBE0-D3(BJ)": 1.62, "note": "It's over 3 bonds."}, "a typical energy of reaction": {"r²SCAN+rVV10": 0.89, "r²SCAN": 1.19, "rev-vdW-DF2": 0.91, "PBE0-D3(BJ)": 0.94, "note": "It's over 3 bonds."}}, "methods_agree_on": {"the sign of the lowest energy of reaction": true, "the sign of a typical energy of reaction": true, "the order of the bonds' tops": true, "the order of their energies of reaction": true}, "bonds": [{"cell": 1, "atoms_M_and_X": [9, 81], "chosen_for": "a low top", "outcome": "The path has one saddle. With the rest of the film held, the reacting atoms have no unstable vibration at the top, so their softest stands in for it, and any rate is rougher.", "over_the_free_gas_and_the_bare_film_eV": {"before the top": {"r²SCAN+rVV10": -0.34, "r²SCAN": -0.08, "rev-vdW-DF2": -0.26, "PBE0-D3(BJ)": -0.29}, "top": {"r²SCAN+rVV10": 0.75, "r²SCAN": 1.01, "rev-vdW-DF2": 0.7, "PBE0-D3(BJ)": 0.78}, "products": {"r²SCAN+rVV10": 0.05, "r²SCAN": 0.3, "rev-vdW-DF2": 0.01, "PBE0-D3(BJ)": 0.09}}, "barrier_eV": {"r²SCAN+rVV10": 1.09, "r²SCAN": 1.09, "rev-vdW-DF2": 0.96, "PBE0-D3(BJ)": 1.07}, "r²SCAN+rVV10": {"zero-point_energies_to_add_eV": {"before the top": 0.05, "top": 0.13, "products": 0.15}, "bare_film": {"M's_neighbours_Å": "O 1.61, O 1.62, O 1.63, O 1.63", "X's_neighbours_Å": "B 1.37, Si 1.62", "angles_at_X_from_M_degrees": [136], "distances_Å": {"M–X": 1.62}, "Bader_charges": {"M": 3.26, "X": -1.63}, "gap_at_Γ_eV": {"r²SCAN+rVV10": 6.2, "PBE0-D3(BJ)": 8.24}}, "before the top": {"distances_Å": {"M–X": 1.63, "M–Y": 3.5, "Y–H": 1.29, "X–H": 1.95}, "Bader_charges": {"M": 3.26, "X": -1.62, "Y": -0.35, "H": 0.34}, "Y's_neighbours_Å": "H 1.29", "gap_at_Γ_eV": {"r²SCAN+rVV10": 6.14, "PBE0-D3(BJ)": 7.97}}, "top": {"distances_Å": {"M–X": 2.19, "M–Y": 2.17, "Y–H": 2.14, "X–H": 0.98}, "Bader_charges": {"M": 3.16, "X": -1.46, "Y": -0.74, "H": 0.65}, "gap_at_Γ_eV": {"r²SCAN+rVV10": 5.88, "PBE0-D3(BJ)": 7.71}}, "products": {"distances_Å": {"M–X": 3.51, "M–Y": 2.05, "Y–H": 2.25, "X–H": 0.97}, "Bader_charges": {"M": 3.18, "X": -1.45, "Y": -0.74, "H": 0.64}, "Y's_neighbours_Å": "Si 2.05", "gap_at_Γ_eV": {"r²SCAN+rVV10": 6.22, "PBE0-D3(BJ)": 8.26}}, "atoms_about_M_at_the_top_Å": "Si(M) 0.00 0.00 0.00; O 1.47 -0.28 0.64; O -0.13 -0.30 -1.61; O -0.04 1.67 -0.08; Cl(Y) -0.93 -1.91 0.46; O(X) -1.37 0.51 1.63; H(H) -1.65 -0.40 1.81; Si 2.03 -0.53 2.13; B -2.47 1.33 1.27; O 0.73 -0.45 3.10; O -3.47 0.72 0.62; O -2.48 2.63 1.62; O -2.92 -2.21 3.79", "rates": {"25 °C": {"log10_prefactor_per_s": 10.4, "log10_rate_once_there_per_s": -8.0, "log10_rate_at_1_bar_per_s": -9.7, "its_range_over_the_methods": [-14.1, -8.9], "free_energy_of_reaction_eV": 0.63}, "400 °C": {"log10_prefactor_per_s": 11.0, "log10_rate_once_there_per_s": 2.9, "log10_rate_at_1_bar_per_s": -1.5, "its_range_over_the_methods": [-3.5, -1.2], "free_energy_of_reaction_eV": 1.21}, "900 °C": {"log10_prefactor_per_s": 11.2, "log10_rate_once_there_per_s": 6.5, "log10_rate_at_1_bar_per_s": 1.4, "its_range_over_the_methods": [0.3, 1.6], "free_energy_of_reaction_eV": 1.94}}}}, {"cell": 2, "atoms_M_and_X": [10, 43], "chosen_for": "being typical", "outcome": "The path has one saddle. The barrier counts from another minimum of the molecule's, which lies 0.02 eV under the path's start. With the rest of the film held, the reacting atoms have no unstable vibration at the top, so their softest stands in for it, and any rate is rougher.", "over_the_free_gas_and_the_bare_film_eV": {"before the top": {"r²SCAN+rVV10": -0.45, "r²SCAN": -0.23, "rev-vdW-DF2": -0.43, "PBE0-D3(BJ)": -0.46}, "top": {"r²SCAN+rVV10": 1.53, "r²SCAN": 1.82, "rev-vdW-DF2": 1.57, "PBE0-D3(BJ)": 1.56}, "products": {"r²SCAN+rVV10": 1.15, "r²SCAN": 1.42, "rev-vdW-DF2": 1.12, "PBE0-D3(BJ)": 1.21}}, "barrier_eV": {"r²SCAN+rVV10": 1.98, "r²SCAN": 2.05, "rev-vdW-DF2": 2.01, "PBE0-D3(BJ)": 2.02}, "r²SCAN+rVV10": {"zero-point_energies_to_add_eV": {"before the top": 0.05, "top": 0.09, "products": 0.15}, "bare_film": {"M's_neighbours_Å": "O 1.61, O 1.62, O 1.63, O 1.64", "X's_neighbours_Å": "Si 1.62, Si 1.62", "angles_at_X_from_M_degrees": [151], "distances_Å": {"M–X": 1.62}, "Bader_charges": {"M": 3.26, "X": -1.64}, "gap_at_Γ_eV": {"r²SCAN+rVV10": 6.21, "PBE0-D3(BJ)": 8.25}}, "before the top": {"distances_Å": {"M–X": 1.62, "M–Y": 6.2, "Y–H": 1.29, "X–H": 6.88}, "Bader_charges": {"M": 3.26, "X": -1.64, "Y": -0.35, "H": 0.34}, "Y's_neighbours_Å": "H 1.29", "gap_at_Γ_eV": {"r²SCAN+rVV10": 6.22, "PBE0-D3(BJ)": 8.15}}, "top": {"distances_Å": {"M–X": 1.84, "M–Y": 2.35, "Y–H": 1.77, "X–H": 1.05}, "Bader_charges": {"M": 3.21, "X": -1.55, "Y": -0.69, "H": 0.63}, "gap_at_Γ_eV": {"r²SCAN+rVV10": 5.46, "PBE0-D3(BJ)": 7.25}}, "products": {"distances_Å": {"M–X": 3.03, "M–Y": 2.03, "Y–H": 2.58, "X–H": 0.97}, "Bader_charges": {"M": 3.18, "X": -1.48, "Y": -0.75, "H": 0.67}, "Y's_neighbours_Å": "Si 2.03", "gap_at_Γ_eV": {"r²SCAN+rVV10": 5.91, "PBE0-D3(BJ)": 7.83}}, "atoms_about_M_at_the_top_Å": "Si(M) 0.00 0.00 0.00; O 0.52 1.02 -1.14; O -0.94 0.51 1.24; O 1.43 -0.24 0.84; O(X) -0.23 -1.81 -0.23; H(H) -1.22 -1.67 -0.52; Cl(Y) -2.04 -0.23 -1.15; Si -1.21 -0.25 2.63; Si 1.62 -0.11 2.46; Si 0.33 -3.21 -1.01; O 1.91 -3.08 -1.08; O -1.24 1.19 -3.64; O -0.39 -3.28 -2.43; O -0.15 -4.45 -0.12; O -2.66 -3.87 0.42; O -4.32 1.56 -1.50; O -4.15 -0.58 -3.16", "rates": {"25 °C": {"log10_prefactor_per_s": 10.8, "log10_rate_once_there_per_s": -22.7, "log10_rate_at_1_bar_per_s": -22.9, "its_range_over_the_methods": [-27.1, -22.9], "free_energy_of_reaction_eV": 1.73}, "400 °C": {"log10_prefactor_per_s": 10.9, "log10_rate_once_there_per_s": -3.9, "log10_rate_at_1_bar_per_s": -7.2, "its_range_over_the_methods": [-9.4, -7.2], "free_energy_of_reaction_eV": 2.32}, "900 °C": {"log10_prefactor_per_s": 10.9, "log10_rate_once_there_per_s": 2.4, "log10_rate_at_1_bar_per_s": -2.0, "its_range_over_the_methods": [-3.2, -2.0], "free_energy_of_reaction_eV": 3.06}}}}, {"cell": 3, "atoms_M_and_X": [6, 103], "chosen_for": "being typical", "outcome": "The path has 2 saddles. With the rest of the film held, the reacting atoms have no unstable vibration at the top, so their softest stands in for it, and any rate is rougher.", "over_the_free_gas_and_the_bare_film_eV": {"before the top": {"r²SCAN+rVV10": 0.61, "r²SCAN": 0.92, "rev-vdW-DF2": 0.7, "PBE0-D3(BJ)": 0.67}, "top": {"r²SCAN+rVV10": 1.5, "r²SCAN": 1.83, "rev-vdW-DF2": 1.46, "PBE0-D3(BJ)": 1.56}, "products": {"r²SCAN+rVV10": 0.73, "r²SCAN": 1.04, "rev-vdW-DF2": 0.76, "PBE0-D3(BJ)": 0.77}}, "barrier_eV": {"r²SCAN+rVV10": 0.9, "r²SCAN": 0.91, "rev-vdW-DF2": 0.76, "PBE0-D3(BJ)": 0.88}, "r²SCAN+rVV10": {"zero-point_energies_to_add_eV": {"before the top": 0.07, "top": 0.14, "products": 0.15}, "each_step's_start,_saddle_and_end_over_the_path's_start,_at_the_search's_settings,_eV": [[0.0, 0.9, 0.86], [0.86, 0.95, 0.19]], "bare_film": {"M's_neighbours_Å": "O 1.60, O 1.60, O 1.61, O 1.62", "X's_neighbours_Å": "Si 1.62, Si 1.62", "angles_at_X_from_M_degrees": [130], "distances_Å": {"M–X": 1.62}, "Bader_charges": {"M": 3.27, "X": -1.63}, "gap_at_Γ_eV": {"r²SCAN+rVV10": 6.21, "PBE0-D3(BJ)": 8.28}}, "before the top": {"distances_Å": {"M–X": 1.63, "M–Y": 3.19, "Y–H": 1.28, "X–H": 2.83}, "Bader_charges": {"M": 3.27, "X": -1.63, "Y": -0.31, "H": 0.33}, "Y's_neighbours_Å": "H 1.28", "gap_at_Γ_eV": {"r²SCAN+rVV10": 5.92, "PBE0-D3(BJ)": 7.79}}, "top": {"distances_Å": {"M–X": 2.28, "M–Y": 2.14, "Y–H": 2.5, "X–H": 0.98}, "Bader_charges": {"M": 3.18, "X": -1.46, "Y": -0.75, "H": 0.66}, "gap_at_Γ_eV": {"r²SCAN+rVV10": 5.77, "PBE0-D3(BJ)": 7.61}}, "products": {"distances_Å": {"M–X": 3.55, "M–Y": 2.0, "Y–H": 2.82, "X–H": 0.97}, "Bader_charges": {"M": 3.2, "X": -1.46, "Y": -0.75, "H": 0.65}, "Y's_neighbours_Å": "Si 2.00", "gap_at_Γ_eV": {"r²SCAN+rVV10": 6.01, "PBE0-D3(BJ)": 8.0}}, "atoms_about_M_at_the_top_Å": "Si(M) 0.00 0.00 0.00; O 0.98 -1.22 0.38; O 0.53 1.47 0.46; O -1.15 -0.26 1.11; Cl(Y) 0.67 0.14 -2.02; O(X) -1.89 -0.39 -1.21; H(H) -1.83 0.23 -1.97; Si 1.73 -2.35 -0.49; Si -2.22 -1.90 -1.78; O -1.82 -2.93 -0.61; O -1.29 -2.13 -3.08; O -2.68 1.23 -3.22; O 0.45 2.33 -3.76; B -3.64 1.81 -2.42; O -3.77 -2.03 -2.15", "rates": {"25 °C": {"log10_prefactor_per_s": 10.9, "log10_rate_once_there_per_s": -4.3, "log10_rate_at_1_bar_per_s": -22.8, "its_range_over_the_methods": [-28.4, -22.1], "free_energy_of_reaction_eV": 1.32}, "400 °C": {"log10_prefactor_per_s": 11.4, "log10_rate_once_there_per_s": 4.7, "log10_rate_at_1_bar_per_s": -7.5, "its_range_over_the_methods": [-10.0, -7.2], "free_energy_of_reaction_eV": 1.9}, "900 °C": {"log10_prefactor_per_s": 11.6, "log10_rate_once_there_per_s": 7.7, "log10_rate_at_1_bar_per_s": -2.2, "its_range_over_the_methods": [-3.6, -2.0], "free_energy_of_reaction_eV": 2.64}}}}, {"cell": 3, "atoms_M_and_X": [15, 105], "chosen_for": "low products", "outcome": "The path has one saddle. With the rest of the film held, the reacting atoms have no unstable vibration at the top, so their softest stands in for it, and any rate is rougher.", "over_the_free_gas_and_the_bare_film_eV": {"before the top": {"r²SCAN+rVV10": 0.61, "r²SCAN": 0.92, "rev-vdW-DF2": 0.7, "PBE0-D3(BJ)": 0.67}, "top": {"r²SCAN+rVV10": 1.1, "r²SCAN": 1.41, "rev-vdW-DF2": 1.17, "PBE0-D3(BJ)": 1.2}, "products": {"r²SCAN+rVV10": -0.38, "r²SCAN": -0.1, "rev-vdW-DF2": -0.2, "PBE0-D3(BJ)": -0.36}}, "barrier_eV": {"r²SCAN+rVV10": 0.49, "r²SCAN": 0.49, "rev-vdW-DF2": 0.47, "PBE0-D3(BJ)": 0.52}, "r²SCAN+rVV10": {"zero-point_energies_to_add_eV": {"before the top": 0.07, "top": 0.03, "products": 0.17}, "bare_film": {"M's_neighbours_Å": "O 1.62, O 1.62, O 1.62, O 1.63", "X's_neighbours_Å": "B 1.37, Si 1.63", "angles_at_X_from_M_degrees": [137], "distances_Å": {"M–X": 1.63}, "Bader_charges": {"M": 3.27, "X": -1.62}, "gap_at_Γ_eV": {"r²SCAN+rVV10": 6.21, "PBE0-D3(BJ)": 8.28}}, "before the top": {"distances_Å": {"M–X": 1.63, "M–Y": 3.22, "Y–H": 1.28, "X–H": 2.42}, "Bader_charges": {"M": 3.27, "X": -1.63, "Y": -0.31, "H": 0.33}, "Y's_neighbours_Å": "H 1.28", "gap_at_Γ_eV": {"r²SCAN+rVV10": 5.89, "PBE0-D3(BJ)": 7.76}}, "top": {"distances_Å": {"M–X": 1.8, "M–Y": 2.75, "Y–H": 1.57, "X–H": 1.14}, "Bader_charges": {"M": 3.23, "X": -1.54, "Y": -0.64, "H": 0.58}, "gap_at_Γ_eV": {"r²SCAN+rVV10": 5.6, "PBE0-D3(BJ)": 7.36}}, "products": {"distances_Å": {"M–X": 3.04, "M–Y": 2.05, "Y–H": 2.23, "X–H": 0.97}, "Bader_charges": {"M": 3.2, "X": -1.45, "Y": -0.75, "H": 0.64}, "Y's_neighbours_Å": "Si 2.05", "gap_at_Γ_eV": {"r²SCAN+rVV10": 6.3, "PBE0-D3(BJ)": 8.33}}, "atoms_about_M_at_the_top_Å": "Si(M) 0.00 0.00 0.00; O -0.83 -0.21 -1.36; O 0.72 1.43 0.22; O 1.25 -1.02 -0.15; O(X) -1.36 0.40 1.11; H(H) -1.40 -0.62 1.62; Cl(Y) -0.59 -1.95 1.84; Si 2.24 1.89 0.56; B -1.76 1.45 1.97; O -3.14 -1.16 -0.55; O -1.92 2.68 1.48; O -2.00 1.14 3.27; O -4.38 -0.64 1.73; O -0.57 -2.87 4.69", "rates": {"25 °C": {"log10_prefactor_per_s": 12.9, "log10_rate_once_there_per_s": 4.6, "log10_rate_at_1_bar_per_s": -14.0, "its_range_over_the_methods": [-19.2, -14.0], "free_energy_of_reaction_eV": 0.23}, "400 °C": {"log10_prefactor_per_s": 12.5, "log10_rate_once_there_per_s": 8.8, "log10_rate_at_1_bar_per_s": -3.4, "its_range_over_the_methods": [-5.7, -3.4], "free_energy_of_reaction_eV": 0.82}, "900 °C": {"log10_prefactor_per_s": 12.3, "log10_rate_once_there_per_s": 10.2, "log10_rate_at_1_bar_per_s": 0.3, "its_range_over_the_methods": [-1.0, 0.3], "free_energy_of_reaction_eV": 1.58}}}}, {"cell": 3, "atoms_M_and_X": [19, 80], "chosen_for": "a low top", "outcome": "The path has one saddle. With the rest of the film held, the reacting atoms have no unstable vibration at the top, so their softest stands in for it, and any rate is rougher.", "over_the_free_gas_and_the_bare_film_eV": {"before the top": {"r²SCAN+rVV10": -0.44, "r²SCAN": -0.22, "rev-vdW-DF2": -0.43, "PBE0-D3(BJ)": -0.43}, "top": {"r²SCAN+rVV10": 0.82, "r²SCAN": 1.06, "rev-vdW-DF2": 0.82, "PBE0-D3(BJ)": 0.83}, "products": {"r²SCAN+rVV10": 0.61, "r²SCAN": 0.83, "rev-vdW-DF2": 0.65, "PBE0-D3(BJ)": 0.56}}, "barrier_eV": {"r²SCAN+rVV10": 1.26, "r²SCAN": 1.27, "rev-vdW-DF2": 1.25, "PBE0-D3(BJ)": 1.26}, "r²SCAN+rVV10": {"zero-point_energies_to_add_eV": {"before the top": 0.04, "top": 0.08, "products": 0.14}, "bare_film": {"M's_neighbours_Å": "O 1.60, O 1.62, O 1.62, O 1.64", "X's_neighbours_Å": "Si 1.62, Si 1.62", "angles_at_X_from_M_degrees": [127], "distances_Å": {"M–X": 1.62}, "Bader_charges": {"M": 3.26, "X": -1.62}, "gap_at_Γ_eV": {"r²SCAN+rVV10": 6.21, "PBE0-D3(BJ)": 8.28}}, "before the top": {"distances_Å": {"M–X": 1.62, "M–Y": 3.95, "Y–H": 1.29, "X–H": 2.87}, "Bader_charges": {"M": 3.26, "X": -1.63, "Y": -0.36, "H": 0.35}, "Y's_neighbours_Å": "H 1.29", "gap_at_Γ_eV": {"r²SCAN+rVV10": 6.17, "PBE0-D3(BJ)": 8.13}}, "top": {"distances_Å": {"M–X": 1.78, "M–Y": 2.45, "Y–H": 1.85, "X–H": 1.04}, "Bader_charges": {"M": 3.22, "X": -1.55, "Y": -0.71, "H": 0.66}, "gap_at_Γ_eV": {"r²SCAN+rVV10": 5.23, "PBE0-D3(BJ)": 7.02}}, "products": {"distances_Å": {"M–X": 2.71, "M–Y": 2.03, "Y–H": 2.98, "X–H": 0.97}, "Bader_charges": {"M": 3.19, "X": -1.47, "Y": -0.75, "H": 0.67}, "Y's_neighbours_Å": "Si 2.03", "gap_at_Γ_eV": {"r²SCAN+rVV10": 5.98, "PBE0-D3(BJ)": 7.97}}, "atoms_about_M_at_the_top_Å": "Si(M) 0.00 0.00 0.00; O -1.12 0.42 -1.06; O -0.41 -1.02 1.18; O 0.97 -1.05 -0.89; O(X) 1.27 1.25 -0.03; H(H) 0.85 1.88 0.68; Cl(Y) -0.78 1.74 1.54; Si -0.32 -2.63 1.34; Si 1.92 2.00 -1.40; O 2.20 0.51 2.62; O 2.28 0.91 -2.48; O 0.77 2.97 -1.93; O 3.19 2.79 -0.85; O 2.21 3.16 2.42", "rates": {"25 °C": {"log10_prefactor_per_s": 11.0, "log10_rate_once_there_per_s": -10.2, "log10_rate_at_1_bar_per_s": -10.4, "its_range_over_the_methods": [-13.9, -10.3], "free_energy_of_reaction_eV": 1.19}, "400 °C": {"log10_prefactor_per_s": 11.1, "log10_rate_once_there_per_s": 1.7, "log10_rate_at_1_bar_per_s": -1.5, "its_range_over_the_methods": [-3.3, -1.5], "free_energy_of_reaction_eV": 1.76}, "900 °C": {"log10_prefactor_per_s": 11.1, "log10_rate_once_there_per_s": 5.7, "log10_rate_at_1_bar_per_s": 1.4, "its_range_over_the_methods": [0.4, 1.4], "free_energy_of_reaction_eV": 2.49}}}}, {"cell": 3, "atoms_M_and_X": [29, 90], "chosen_for": "being typical", "outcome": "The path has one saddle. With the rest of the film held, the reacting atoms have no unstable vibration at the top, so their softest stands in for it, and any rate is rougher.", "over_the_free_gas_and_the_bare_film_eV": {"before the top": {"r²SCAN+rVV10": -0.41, "r²SCAN": -0.19, "rev-vdW-DF2": -0.39, "PBE0-D3(BJ)": -0.4}, "top": {"r²SCAN+rVV10": 1.51, "r²SCAN": 1.79, "rev-vdW-DF2": 1.44, "PBE0-D3(BJ)": 1.55}, "products": {"r²SCAN+rVV10": 0.79, "r²SCAN": 1.11, "rev-vdW-DF2": 0.83, "PBE0-D3(BJ)": 0.85}}, "barrier_eV": {"r²SCAN+rVV10": 1.92, "r²SCAN": 1.98, "rev-vdW-DF2": 1.83, "PBE0-D3(BJ)": 1.95}, "r²SCAN+rVV10": {"zero-point_energies_to_add_eV": {"before the top": 0.05, "top": 0.12, "products": 0.14}, "bare_film": {"M's_neighbours_Å": "O 1.60, O 1.61, O 1.61, O 1.61", "X's_neighbours_Å": "Si 1.61, Si 1.61", "angles_at_X_from_M_degrees": [144], "distances_Å": {"M–X": 1.61}, "Bader_charges": {"M": 3.28, "X": -1.63}, "gap_at_Γ_eV": {"r²SCAN+rVV10": 6.21, "PBE0-D3(BJ)": 8.28}}, "before the top": {"distances_Å": {"M–X": 1.61, "M–Y": 3.97, "Y–H": 1.29, "X–H": 3.64}, "Bader_charges": {"M": 3.28, "X": -1.63, "Y": -0.36, "H": 0.35}, "Y's_neighbours_Å": "H 1.29", "gap_at_Γ_eV": {"r²SCAN+rVV10": 6.18, "PBE0-D3(BJ)": 8.14}}, "top": {"distances_Å": {"M–X": 1.95, "M–Y": 2.24, "Y–H": 2.41, "X–H": 0.98}, "Bader_charges": {"M": 3.2, "X": -1.49, "Y": -0.75, "H": 0.66}, "gap_at_Γ_eV": {"r²SCAN+rVV10": 5.36, "PBE0-D3(BJ)": 7.19}}, "products": {"distances_Å": {"M–X": 2.63, "M–Y": 2.02, "Y–H": 3.26, "X–H": 0.97}, "Bader_charges": {"M": 3.21, "X": -1.46, "Y": -0.76, "H": 0.66}, "Y's_neighbours_Å": "Si 2.02", "gap_at_Γ_eV": {"r²SCAN+rVV10": 6.05, "PBE0-D3(BJ)": 7.93}}, "atoms_about_M_at_the_top_Å": "Si(M) 0.00 0.00 0.00; O 0.57 -0.54 1.42; O 1.00 0.91 -0.92; O 0.15 -1.38 -0.90; O(X) -1.90 -0.40 -0.14; Cl(Y) -0.91 1.85 0.88; H(H) -2.24 0.43 -0.54; Si -3.05 -0.81 1.04; O -2.36 -0.98 2.48; O -4.08 0.42 0.92; O -3.73 -2.19 0.58; O -2.93 2.62 -2.38; O -3.54 0.16 -3.02", "rates": {"25 °C": {"log10_prefactor_per_s": 10.5, "log10_rate_once_there_per_s": -22.1, "log10_rate_at_1_bar_per_s": -22.5, "its_range_over_the_methods": [-26.9, -21.2], "free_energy_of_reaction_eV": 1.36}, "400 °C": {"log10_prefactor_per_s": 11.0, "log10_rate_once_there_per_s": -3.4, "log10_rate_at_1_bar_per_s": -7.0, "its_range_over_the_methods": [-9.0, -6.4], "free_energy_of_reaction_eV": 1.93}, "900 °C": {"log10_prefactor_per_s": 11.2, "log10_rate_once_there_per_s": 3.0, "log10_rate_at_1_bar_per_s": -1.6, "its_range_over_the_methods": [-2.8, -1.3], "free_energy_of_reaction_eV": 2.64}}}}], "run_times": ["r²SCAN+rVV10 relaxation of the film alone, in VASP, 3 runs (110 atoms): 258 to 313 s each on 16 vCPUs (AMD EPYC).", "a search for the reaction's paths with the learned potential PET-MAD and D3(BJ), 3 runs (112 atoms): 3,631 to 4,997 s each on 8 vCPUs (AMD EPYC).", "r²SCAN+rVV10 search for the saddle and its two sides, in VASP, with the learned potential PET-MAD choosing the steps, 6 runs (112 atoms): 2,067 to 8,990 s each on 16 vCPUs (AMD EPYC, Intel Xeon).", "r²SCAN+rVV10 relaxation of the products, in VASP, with the learned potential PET-MAD choosing the steps, 6 runs (112 atoms): 202 to 737 s each on 16 vCPUs (AMD EPYC, Intel Xeon).", "single points in r²SCAN+rVV10, then rev-vdW-DF2, then r²SCAN, then PBE0-D3(BJ), in VASP, 22 runs (2 to 112 atoms): 176 to 1,904 s each on 16 vCPUs (AMD EPYC, Intel Xeon).", "r²SCAN+rVV10 vibrations of the reacting atoms, by finite differences, in VASP, 24 runs (110 to 112 atoms): 599 to 2,854 s each on 16 vCPUs (AMD EPYC, Intel Xeon).", "r²SCAN+rVV10 single points with no spin, opposed spins and as a triplet, in VASP, 12 runs (112 atoms): 718 to 1,564 s each on 16 vCPUs (AMD EPYC, Intel Xeon).", "r²SCAN+rVV10 relaxation of the film once the gas is taken out, in VASP, with the learned potential PET-MAD choosing the steps, 6 runs (110 atoms): 255 to 330 s each on 16 vCPUs (AMD EPYC, Intel Xeon).", "r²SCAN+rVV10 relaxation and vibrations of the free gas, in VASP (2 atoms): 303 s on 16 vCPUs (Intel Xeon)."]}